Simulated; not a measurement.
{"formula": "Na3ThI7", "space_group": "Cm", "property": "Bader charges", "method": {"name": "r²SCAN+rVV10, with Bader's analysis of the density", "program": "our DFT code", "known_error": "In our tests on over 100 crystals, our DFT code's and VASP's mean charges of an element differed by 0.01 e in the median, and by about 0.3 e at most, in perchlorates, where our DFT code's match a calculation with all the electrons."}, "notes": ["Sites are numbered by element in the order of the structure's list, and are given only where an element's atoms differ by 0.05 e or more.", "A Bader charge is not an oxidation state: in a salt it's usually smaller, and in an alloy it also counts how the atoms share the space.", "Our own script averages the atoms' charges, and gives any maximum of the density on a bond between two like atoms of a non-metal or metalloid to those atoms.", "The values leave out spin–orbit coupling.", "The remaining notes are on the crystal's structure and ground state.", "The gap of a halide in r²SCAN+rVV10 is typically 25 to 35% too narrow, by our tests.", "With spin–orbit coupling a gap in r²SCAN+rVV10 is usually too narrow, so it needn't be nearer the real one than the gap without."], "values": {"mean_charges_e": {"Na": 0.87, "Th": 2.27, "I": -0.7}, "charges_of_unlike_sites_e": {"I1": -0.7, "I2": -0.71, "I3": -0.74, "I4": -0.68, "I5": -0.69}, "mean_basin_volumes_Å3": {"Na": 10.7, "Th": 23.4, "I": 53.2}}, "structure": {"cell": {"a": 13.545, "b": 9.225, "c": 8.389, "beta": 117.26}, "sites": [["Na", "2a", 0, 0, 0], ["Na", "4b", 0.0297, 0.2817, 0.4539], ["Th", "2a", 0.6242, 0, 0.0369], ["I", "2a", 0.4243, 0, 0.1394], ["I", "2a", 0.7105, 0, 0.7432], ["I", "2a", 0.8974, 0, 0.265], ["I", "4b", 0.1866, 0.2228, 0.2778], ["I", "4b", 0.4631, 0.2273, 0.7585]], "relaxed_in": "r²SCAN+rVV10", "starting_structure": "a calculated one from the Alexandria database"}, "ground_state": {"method": "r²SCAN+rVV10", "program": "our DFT code", "energy_above_hull_meV_per_atom": 67, "magnetic_order": "none"}, "notes_on_the_results": {"notes": ["The basins leave out 8% of the cell, where the density is under 0.001 electrons per bohr³."]}, "run_times": {"this_property": ["Our DFT code, r²SCAN+rVV10 single point with Bader charges (11 atoms, 80 k-points): 22 s on 16 vCPUs (Intel Xeon)."]}}